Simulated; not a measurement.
{"formula": "BaVSe2S", "space_group": "Amm2", "property": "core-level shift in X-ray photoemission", "of": {"line": "S 2p", "reference": "2H-TaS₂, in space group 194"}, "method": {"name": "r²SCAN without spin–orbit coupling, with a core electron lifted to the Fermi level on one atom in a supercell of 60 atoms, and the valence electrons relaxed (ΔSCF). Our own script subtracts the reference crystal's result", "program": "VASP 6.6.1", "known_error": "Our only tests on magnets were ten lines of Fe, Co, Ni, NiO, Co₃Sn₂S₂, CuBi₂O₄ and VN (to which r²SCAN gives moments), of which divalent Cu's lay 1.5 eV below the measured one, and the others from 0.7 below to 0.4 above, while in ionic oxides without moments most lines were about 1 eV too high."}, "notes": ["A positive shift is a higher binding energy than the reference's. The initial-state part is from the level's depth in the ground state, and the screening part is positive where the hole is screened less well than in the reference. Satellites, vibrations and surfaces are left out.", "The level's depth is from the crystal's own cell, and the screening part from two runs of the supercell with the same settings, with the hole and without. There the hole's atom is a species of its own, and the others may have softer PAW files.", "The reference was calculated at its measured structure.", "The remaining notes are on the crystal's structure and ground state.", "Without a U, r²SCAN can turn an insulating sulfide or selenide with moments into a metal, as r²SCAN did GaV₄S₈ in our tests, though most such metals had no gap in HSE06 either.", "r²SCAN can give a metal moments that are too large, or that the real one lacks, and can choose the wrong order."], "values": {"binding_energy_from_the_fermi_level_eV": 160.27, "binding_energy_shift_eV": -0.54, "initial_state_part_eV": -0.2, "screening_part_eV": -0.34, "counted_from": "the Fermi level", "reference_counted_from": "the Fermi level"}, "structure": {"cell": {"a": 5.948, "b": 6.874, "c": 11.991}, "sites": [["Ba", "2a", 0, 0, 0], ["Ba", "2b", 0.5, 0, 0.3332], ["V", "4c", 0.2549, 0, 0.6618], ["Se", "2a", 0, 0, 0.4971], ["Se", "2b", 0.5, 0, 0.8396], ["Se", "4d", 0, 0.2478, 0.2485], ["S", "4e", 0.5, 0.2385, 0.5915]], "relaxed_in": "r²SCAN", "starting_structure": "a calculated one from the Alexandria database"}, "ground_state": {"method": "r²SCAN", "program": "our DFT code", "energy_above_hull_meV_per_atom": 45, "magnetic_order": "ferromagnetic"}, "notes_on_the_results": {"notes": ["The spins were started in the crystal's ferromagnetic order. The reference, 2H-TaS₂, is calculated with no moments allowed, so any shift includes what the moments themselves do."]}, "run_times": {"this_property": ["VASP, r²SCAN ground state with its core levels, 2 runs: 26 s (6 atoms, 900 k-points) and 5.8 min (10 atoms, 360 k-points, spin-polarised) on 16 vCPUs (Intel Xeon).", "VASP, r²SCAN ΔSCF core-level binding energy from a ground state and a core-hole run, 2 runs: 13 min (54 atoms, 48 k-points) and 39 min (60 atoms, 16 k-points, spin-polarised) on 16 vCPUs (Intel Xeon).", "Together these used 16 vCPU-hours.", "Its runs, timed or not, include those on its reference."]}}